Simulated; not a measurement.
{"formula": "Y2MgAg6", "space_group": "C2/m", "property": "orbital make-up of the electronic states", "method": {"name": "r²SCAN, with Löwdin's projections of the states", "program": "our DFT code", "known_error": "In our tests on 61 crystals, our DFT code and VASP agreed within 0.05 eV on a centre and 1 point on a share nine times in ten, but another choice of orbitals often changes a share by 10 to 60% of itself, and typically moves a centre by 0.1 eV, or by 0.3 for an early metal's d and 0.7 for a metal's p."}, "notes": ["Our DFT code projects the states on free atoms' orbitals, made orthogonal by Löwdin's method, and our own script averages over energy, so counts and shares are approximate.", "A shell's centre is the mean energy of the middle 80% of its filled states, over all its element's atoms, and its marks are the means around their 10% and 90% points. Its count includes its share of the bonds, so a formally empty shell has one too.", "Energies are from the Fermi level, and states are counted down to −12 eV, or −17 for Y 4d. A shell may have gaps between its marks, so its centre is a mean and needn't be a level. Weight in a distant band can pull a mark far out, and the centre too.", "Densities of states are of both spins, and are converged to about 5%, except beside narrow peaks and in dips. Those at the Fermi level are averaged over about 0.1 eV, so beside a steep edge they take in its tail.", "The d shell of Y is wide enough to take in part of the neighbours' states, so its weight in the filled states and at the Fermi level can be too high."], "caution": "Some of these results are doubtful; see the notes after them.", "structure": {"cell": {"a": 5.219, "b": 15.531, "c": 5.174, "beta": 119.06}, "sites": [["Y", "4g", 0, 0.1611, 0], ["Mg", "2c", 0, 0, 0.5], ["Ag", "4i", 0.3649, 0, 0.1879], ["Ag", "8j", 0.1679, 0.3333, 0.3357]], "relaxed_in": "r²SCAN", "starting_structure": "a calculated one from the Alexandria database"}, "values": {"filled_shells": {"Y 4d": {"electrons_per_atom": 2.4, "centre_eV": -2.11, "lower_mark_eV": -5.7, "upper_mark_eV": -0.2}, "Ag 4d": {"electrons_per_atom": 9.8, "centre_eV": -5.09, "lower_mark_eV": -5.9, "upper_mark_eV": -4.2}}, "states_at_the_fermi_level_per_eV_per_atom": 0.49, "mean_states_per_eV_per_atom_in_ranges_from_the_fermi_level": {"−1.5 to 0 eV": 0.4, "−0.3 to 0 eV": 0.51, "0 to 0.3 eV": 0.45, "0 to 1.5 eV": 0.36}, "shares_at_the_fermi_level_percent": {"Y 4d": 50, "Ag 4d": 6, "the rest": 45}, "states_at_the_fermi_level_per_eV_per_atom_of_its_element": {"Y 4d": 1.09, "Ag 4d": 0.041}}, "ground_state": {"method": "r²SCAN", "program": "our DFT code", "energy_above_hull_meV_per_atom": 69, "magnetic_order": "none"}, "notes_on_the_results": {"notes": ["Within 1.5 eV of the Fermi level the density of states, per eV and atom and averaged over about 0.1 eV, is highest (0.52) at −0.20 eV. Within 1.5 eV of the Fermi level it is lowest (0.30) at +0.85 eV.", "The rest of the states lies in shells that aren't named, such as most elements' outer s, or in no orbital, as between the atoms. At the Fermi level it is so large that the named shells are a poor description. Most metals' empty p shells aren't projected on, so their neighbours' counts and shares take in part of that weight."]}, "run_times": {"this_property": ["Our DFT code, r²SCAN single point with density of states (9 atoms, 8×8×8 k-mesh, 15×15×15 k-mesh for the density of states): 75 s on 16 vCPUs (Intel Xeon)."]}}